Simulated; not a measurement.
{"formula": "NiCo2O6", "space_group": "Cmce", "property": "Bader charges", "method": {"name": "r²SCAN+U+rVV10 (U = 2.4 eV on Ni and 2.3 eV on Co), with Bader's analysis of the density", "program": "our DFT code", "known_error": "In our tests on over 100 crystals, our DFT code's and VASP's mean charges of an element differed by 0.01 e in the median, and by about 0.3 e at most, in perchlorates, where our DFT code's match a calculation with all the electrons."}, "notes": ["A Bader charge is not an oxidation state: in a salt it's usually smaller, and in an alloy it also counts how the atoms share the space.", "Our own script averages the atoms' charges, and gives any maximum of the density on a bond between two like atoms of a non-metal or metalloid to those atoms.", "The remaining notes are on the crystal's structure and ground state.", "In our tests on oxides, the gap in r²SCAN with a U missed measured ones by 0.5 eV on average, and was about as often too wide as too narrow.", "r²SCAN+U+rVV10 can choose the wrong magnetic order, or give one to a crystal that really has none."], "values": {"mean_charges_e": {"Ni": 1.55, "Co": 1.68, "O": -0.82}, "mean_basin_volumes_Å3": {"Ni": 6.7, "Co": 6.7, "O": 11.6}}, "structure": {"cell": {"a": 8.4, "b": 4.828, "c": 8.818}, "sites": [["Ni", "4a", 0, 0, 0], ["Co", "8d", 0.3334, 0, 0], ["O", "8f", 0, 0.1674, 0.3944], ["O", "16g", 0.166, 0.1657, 0.1057]], "relaxed_in": "r²SCAN+U+rVV10 (U = 2.4 eV on Ni and 2.3 eV on Co)", "starting_structure": "a calculated one from the Materials Project"}, "ground_state": {"method": "r²SCAN+U+rVV10", "program": "our DFT code", "energy_above_hull_meV_per_atom": 188, "magnetic_order": "antiferromagnetic"}, "run_times": {"this_property": ["Our DFT code, r²SCAN+U+rVV10 single point with Bader charges (18 atoms, 256 k-points, spin-polarised): 54 s on 16 vCPUs (AMD EPYC)."]}}